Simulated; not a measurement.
{"formula": "C14H10", "space_group": "P2_1", "property": "effective masses", "method": {"name": "r²SCAN+rVV10 without spin–orbit coupling or phonons, as the bare bands' conductivity masses, averaged over each edge's carriers at 300 K", "program": "The DFT code and BoltzTraP2 26.3.1", "known_error": "We have no test on crystals of molecules or on bands as narrow as its electrons', whose masses depend strongly on the functional, and whose real carriers often hop as small polarons."}, "notes": ["A carrier's mass is the harmonic mean over directions.", "The distance to the next band is the least at one k-point, among the states within 0.1 eV of the edge.", "Coordinates of k are in the reciprocal axes of the conventional cell.", "The remaining notes are on the crystal's structure and ground state.", "In a crystal of molecules, the gap in r²SCAN+rVV10 was typically 35 to 45% narrower than by G₀W₀ in our tests."], "structure": {"cell": {"a": 8.275, "b": 5.921, "c": 9.253, "beta": 96.74}, "sites": [["C", "2a", 0.0317, -0.009, 0.2318], ["C", "2a", 0.0714, 0.1604, 0.1362], ["C", "2a", 0.0906, 0, 0.3776], ["C", "2a", 0.1671, 0.3393, 0.189], ["C", "2a", 0.19, 0.1792, 0.4346], ["C", "2a", 0.2263, 0.3539, 0.3377], ["C", "2a", 0.2299, 0.0259, 0.6896], ["C", "2a", 0.2548, 0.1941, 0.5867], ["C", "2a", 0.2952, 0.0464, 0.8333], ["C", "2a", 0.322, 0.5425, 0.3916], ["C", "2a", 0.3484, 0.3869, 0.6353], ["C", "2a", 0.3795, 0.5594, 0.5346], ["C", "2a", 0.3871, 0.2374, 0.8806], ["C", "2a", 0.4126, 0.4048, 0.7826], ["H", "2a", 0.0267, 0.1505, 0.0214], ["H", "2a", 0.046, 0.3517, 0.8079], ["H", "2a", 0.0591, 0.8656, 0.4483], ["H", "2a", 0.1589, 0.8768, 0.6569], ["H", "2a", 0.199, 0.4726, 0.1169], ["H", "2a", 0.2733, 0.9147, 0.9102], ["H", "2a", 0.3477, 0.673, 0.3154], ["H", "2a", 0.4366, 0.2542, 0.9938], ["H", "2a", 0.451, 0.7044, 0.575], ["H", "2a", 0.4847, 0.553, 0.8161]], "relaxed_in": "r²SCAN+rVV10", "starting_structure": "a measured one from the Crystallography Open Database"}, "values": {"electron_mass_mₑ": 5.0, "electron_masses_by_direction_mₑ": {"along b": 2.2, "at 20° from c": 12, "at 20° from the normal to the bc plane": 17}, "electron_density_of_states_mass_mₑ": 5.7, "effective_density_of_conduction_states_at_300_K_per_cm3": 3.4e+20, "conduction_bottom_at": "zone-boundary point k = (0, 0, 0.5)", "distance_to_the_next_conduction_band_eV": 0.02, "hole_mass_mₑ": 2.6, "hole_masses_by_direction_mₑ": {"along b": 2.0, "at 2° from a": 2.1, "at 2° from the normal to the ab plane": 5.7}, "hole_density_of_states_mass_mₑ": 2.4, "effective_density_of_valence_states_at_300_K_per_cm3": 9.2e+19, "valence_top_at": "zone-boundary point k = (0, 0, 0.5)", "distance_to_the_next_valence_band_eV": 0.3}, "ground_state": {"method": "r²SCAN+rVV10", "program": "dft", "energy_above_hull_meV_per_atom": 138, "magnetic_order": "none"}, "notes_on_the_results": {"notes": ["The remaining notes are on the crystal's structure and ground state.", "Its volume ends 7% smaller than in the measured structure from which it began. The calculation leaves out thermal and zero-point expansion."]}, "run_times": {"this_property": ["r²SCAN+rVV10 single point with band energies, 5 runs (48 atoms, 24 k-points): from 14 s (bands at 39 k-points) to 78 s (bands at 320 k-points) on 16 vCPUs, summing to 3.8 min.", "BoltzTraP2, band interpolation and Boltzmann transport (48 atoms, 6 bands, 419 irreducible k-points): 4 s on 4 vCPUs (AMD EPYC).", "Together these used 62 vCPU-minutes."]}}